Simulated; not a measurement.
{"formula": "CsK2ScCl6", "space_group": "R3", "property": "orbital make-up of the electronic states", "method": {"name": "r²SCAN+rVV10, with Löwdin's projections of the states", "program": "our DFT code", "known_error": "In our tests on 61 crystals, our DFT code and VASP agreed within 0.05 eV on a centre and 1 point on a share nine times in ten, but another choice of orbitals often changes a share by 10 to 60% of itself, and typically moves a centre by 0.1 eV, or by 0.3 for an early metal's d and 0.7 for a metal's p."}, "notes": ["Our DFT code projects the states on free atoms' orbitals, made orthogonal by Löwdin's method, and our own script averages over energy, so counts and shares are approximate.", "A shell's centre is the mean energy of the middle 80% of its filled states, over all its element's atoms, and its marks are the means around their 10% and 90% points. Its count includes its share of the bonds, so a formally empty shell has one too.", "Energies are from the valence-band top, and states are counted down to −17 eV. A shell may have gaps between its marks, so its centre is a mean and needn't be a level. Weight in a distant band can pull a mark far out, and the centre too.", "The shares of the highest filled and the lowest empty state are means over any states that are degenerate with them. Those within 0.3 eV can differ, since a flatter band nearby can outweigh that state.", "The rest of the states lies in shells that aren't named, such as most elements' outer s, or in no orbital, as between the atoms. Most metals' empty p shells aren't projected on, so their neighbours' counts and shares take in part of that weight.", "The empty d shell of Cs isn't projected on, so the other atoms' shares take in part of that weight.", "The d shell of Sc is wide enough to take in part of the neighbours' states, so its weight in the filled states can be too high.", "These states are calculated without spin–orbit coupling, which would split Cs 5p.", "The remaining notes are on the crystal's structure and ground state.", "The gap of a halide in r²SCAN+rVV10 is typically 25 to 35% too narrow, by our tests."], "structure": {"cell": {"a": 7.633, "c": 19.649}, "sites": [["Cs", "3a", 0, 0, 0], ["K", "3a", 0, 0, 0.2017], ["K", "3a", 0, 0, 0.7224], ["Sc", "3a", 0, 0, 0.5174], ["Cl", "9b", 0.0676, 0.3844, 0.1143], ["Cl", "9b", 0.0859, 0.6878, 0.2627]], "relaxed_in": "r²SCAN+rVV10", "starting_structure": "a calculated one from the Alexandria database"}, "values": {"filled_shells": {"Cs 5p": {"electrons_per_atom": 6.0, "centre_eV": -5.93, "lower_mark_eV": -6.0, "upper_mark_eV": -5.6}, "K 3p": {"electrons_per_atom": 6.0, "centre_eV": -11.1, "lower_mark_eV": -11.2, "upper_mark_eV": -11.0}, "Sc 3d": {"electrons_per_atom": 1.5, "centre_eV": null, "lower_mark_eV": null, "upper_mark_eV": -1.3}, "Cl 3p": {"electrons_per_atom": 5.6, "centre_eV": -0.91, "lower_mark_eV": -1.8, "upper_mark_eV": -0.1}}, "shares_within_0.3_eV_of_the_valence_band_top_percent": {"Cl 3p": 98, "the rest": 1}, "shares_within_0.3_eV_of_the_conduction_band_bottom_percent": {"Sc 3d": 87, "Cl 3p": 9, "the rest": 5}, "shares_of_the_highest_filled_state_percent": {"Cl 3p": 98, "the rest": 2}, "shares_of_the_lowest_empty_state_percent": {"Sc 3d": 85, "Cl 3p": 8, "the rest": 7}}, "ground_state": {"method": "r²SCAN+rVV10", "program": "our DFT code", "energy_above_hull_meV_per_atom": 69, "magnetic_order": "none"}, "notes_on_the_results": {"notes": ["Part of Sc 3d lies far down, among the s bands, which pull its lower mark down to −10.1 eV, and can pull its centre too, which comes out at −2.03 eV, so neither is given as a value.", "The highest energy at which Cs 5p holds most of the states is −5.85 eV, and the next band begins 3.45 eV above that. The highest energy at which K 3p holds most of the states is −10.95 eV, and the next band begins 4.95 eV above that."]}, "run_times": {"this_property": ["Our DFT code, r²SCAN+rVV10 single point with density of states (10 atoms, 4×4×4 k-mesh, 9×9×9 k-mesh for the density of states): 30 s on 16 vCPUs (Intel Xeon)."]}}